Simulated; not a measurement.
{"formula": "Ba2RhIrZn6", "space_group": "R-3m", "property": "electric field gradients and quadrupole couplings", "method": {"name": "r²SCAN", "program": "dft", "known_error": "These runs use's own PAW data, which differ from the ground state's."}, "notes": ["The gradients are for atoms at rest. Vzz is the tensor's principal value of largest size. A coupling is the size of eQVzz/h, for the isotope's tabulated quadrupole moment Q (Stone, IAEA, INDC(NDS)-0833, 2021).", "Spin–orbit coupling is left out, which can move the gradients at and beside Ir. In our tests it moved some heavy elements' by next to nothing, and Bi's in Bi₂Se₃ by over half."], "caution": "Some of these results are doubtful; see the notes after them.", "values": {"sites": {"Ba": {"Vzz_1e21_V_per_m2": -0.81, "asymmetry": 0.0, "isotope": "137Ba", "quadrupole_coupling_size_MHz": 4.62, "highest_NQR_line_MHz": 2.31}, "Rh": {"Vzz_1e21_V_per_m2": 3.4, "asymmetry": 0.0}, "Ir": {"Vzz_1e21_V_per_m2": 9.99, "asymmetry": 0.0, "Vzz_axis": "along c", "isotope": "191Ir", "quadrupole_coupling_size_MHz": 197, "highest_NQR_line_MHz": 98.5}, "Zn": {"Vzz_1e21_V_per_m2": -13.4, "asymmetry": 0.11, "isotope": "67Zn", "quadrupole_coupling_size_MHz": 39.5, "highest_NQR_line_MHz": 11.8}}}, "structure": {"cell": {"a": 6.722, "c": 17.06}, "sites": [["Ba", "6c", 0, 0, 0.2869], ["Rh", "3a", 0, 0, 0], ["Ir", "3b", 0, 0, 0.5], ["Zn", "18h", 0.1428, 0.8572, 0.1053]], "relaxed_in": "r²SCAN", "starting_structure": "a calculated one from the Alexandria database"}, "ground_state": {"method": "r²SCAN", "program": "dft", "energy_above_hull_meV_per_atom": 0, "magnetic_order": "none"}, "notes_on_the_results": {"notes": ["By Löwdin's projections in the DFT code, Ir's d orbitals hold 8.55 electrons, and dxy + dx²−y² − (dxz + dyz)/2 − dz² is −0.06, with z along the axis of Vzz. These counts move charge from anions to cations, so they compare only between sites with like neighbours, and to about 0.03 electron. A positive imbalance makes Vzz more positive, but uneven p orbitals, which aren't counted, often outweigh it.", "The gradient at Ir is less sure than the known error says.", "At Ba, Rh and Zn, a coarser mesh of k-points may change the gradient by up to a quarter, or by 0.04 × 10²¹ V/m² where it is small."]}, "run_times": {"this_property": ["r²SCAN single point with electric field gradients (10 atoms, 12×12×12 k-mesh): 1.8 min on 4 vCPUs (Intel Xeon).", "r²SCAN single point with electric field gradients on a coarser k-mesh as a check (10 atoms, 1,024 k-points): 77 s on 4 vCPUs (Intel Xeon).", "r²SCAN single point (10 atoms, 432 k-points): 30 s on 4 vCPUs (AMD EPYC).", "Together these used 14 vCPU-minutes."]}}